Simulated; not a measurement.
{"formula": "LaAgSnSe3", "space_group": "Cmcm", "property": "spin–orbit splittings at the band edges", "method": {"name": "r²SCAN with spin–orbit coupling", "program": "dft", "known_error": "In our tests on 11 semiconductors with no atom heavier than tellurium, r²SCAN's split-off energies were typically 5% under the measured ones (in Carrier and Wei, arXiv:cond-mat/0403409), while its gaps are usually too narrow, and its spin splittings have had only one test against measurement (Sakano et al., arXiv:1205.3005)."}, "notes": ["The bands, and so the gap, were made self-consistent with spin–orbit coupling, with no atom moved.", "The crystal has an inversion, which with time reversal keeps every level twofold, so no band's spins are split.", "Coordinates of k are in the reciprocal axes of the conventional cell.", "The remaining notes are on the crystal's structure and ground state.", "r²SCAN+rVV10 puts Cu's and Ag's filled d levels too high, so such a compound's gap is typically 0.6 to 1.1 eV too narrow, and can close."], "structure": {"cell": {"a": 4.206, "b": 13.524, "c": 11.108}, "sites": [["Ag", "4c", 0, 0.4759, 0.25], ["La", "4a", 0, 0, 0], ["Sn", "4c", 0, 0.7624, 0.25], ["Se", "4c", 0, 0.0978, 0.25], ["Se", "8f", 0, 0.3516, 0.0696]], "relaxed_in": "r²SCAN+rVV10", "starting_structure": "a calculated one from the Open Quantum Materials Database"}, "values": {"r²SCAN_gap_without_the_coupling_eV": 1.37, "r²SCAN_gap_with_the_coupling_eV": 1.33, "valence_top_at": "near k = (0.16, 0.01, 0)", "conduction_bottom_at": "zone-boundary point k = (0.5, 0.5, 0)", "valence_spin_splitting_meV": 0, "valence_spin_splitting_coefficient_α_eV_Å": 0, "conduction_spin_splitting_meV": 0, "conduction_spin_splitting_coefficient_α_eV_Å": 0}, "ground_state": {"method": "r²SCAN+rVV10", "program": "dft", "energy_above_hull_meV_per_atom": 126, "magnetic_order": "none"}, "notes_on_the_results": {"notes": ["Without the coupling, neither edge is a threefold level that lies clear of the other bands, so no split-off energy is given."]}, "run_times": {"this_property": ["r²SCAN single point, 2 runs (12 atoms): 6 s (40 k-points) and 39 s (144 k-points) on 4 vCPUs.", "r²SCAN single point with band energies, 3 runs (12 atoms, 40 k-points): from 26 s (bands at 15 k-points) to 37 s (bands at 53 k-points) on 4 vCPUs (Intel Xeon), summing to 91 s.", "r²SCAN+SOC single point with band energies (12 atoms, 40 k-points, with a search for the band edges over many further k-points): 12 s on 16 vCPUs (AMD EPYC).", "Together these used 12 vCPU-minutes."]}}